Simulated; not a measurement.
{"formula": "Mg6IrIn2", "space_group": "Immm", "property": "Bader charges", "method": {"name": "r²SCAN, with Bader's analysis of the density", "program": "our DFT code", "known_error": "In our tests on over 100 crystals, our DFT code's and VASP's mean charges of an element differed by 0.01 e in the median, and by about 0.3 e at most, in perchlorates, where our DFT code's match a calculation with all the electrons."}, "notes": ["A Bader charge is not an oxidation state: in a salt it's usually smaller, and in an alloy it also counts how the atoms share the space.", "Our own script averages the atoms' charges, and gives any maximum of the density on a bond between two like atoms of a non-metal or metalloid to those atoms.", "Electrons between the atoms, as in an electride, count as an atom's unless the density has a maximum there.", "The values leave out spin–orbit coupling."], "values": {"mean_charges_e": {"Mg": 1.41, "Ir": -4.09, "In": -2.18}, "mean_basin_volumes_Å3": {"Mg": 8.2, "Ir": 51.2, "In": 46.0}}, "structure": {"cell": {"a": 4.846, "b": 8.033, "c": 9.896}, "sites": [["Mg", "4g", 0, 0.1742, 0], ["Mg", "8l", 0, 0.201, 0.3501], ["Ir", "2b", 0, 0.5, 0.5], ["In", "4j", 0.5, 0, 0.2976]], "relaxed_in": "r²SCAN", "starting_structure": "a calculated one from the Alexandria database"}, "ground_state": {"method": "r²SCAN", "program": "our DFT code", "energy_above_hull_meV_per_atom": 109, "magnetic_order": "none"}, "notes_on_the_results": {"notes": ["The remaining notes are on the crystal's structure and ground state.", "The crystal lies 109 meV per atom above another structure of this formula, one built by analogy with a form of Mg₆RhIn₂, in space group P-62m."]}, "run_times": {"this_property": ["Our DFT code, r²SCAN single point with Bader charges (9 atoms, 540 k-points): 16 s on 4 vCPUs (AMD EPYC)."]}}